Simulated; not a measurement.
{"formula": "MgZn3Se4", "space_group": "P-43m", "property": "a dopant's or impurity's charge states, levels and formation energy", "of": {"defect": "H on Se's site"}, "series": ["Guests on Se's site in MgZn3Se4 (P-43m)", "H on Se's site in different crystals"], "results": {"r²SCAN": {"method": {"name": "r²SCAN supercell at one k-point, searched from several starting structures in PBEsol, corrected for its size, and set against HSE06's band edges, with the energies of the states that are stable or nearly so from a larger supercell of 96 atoms", "program": "VASP 6.6.1 for the supercells and the alignment of the band edges, and our DFT code for the host's permittivities, gap in HSE06 and competing phases, with our own scripts for the search, the relaxations and the size correction", "known_error": "As it's run here, 16 levels of single donors were 0.12 eV from measured ones on average, or 39% of their mean depth. It gave no value for 4 more, which may be the harder ones. The tests of the method as it's run here weren't blind: the calculation, and our rules for which values count, were refined after results on those cases had been seen, though nothing was fitted to them. With earlier builds and no larger supercell, a blind test missed our pass mark on 20 donors, whose depths were 0.15 eV from measured ones on average (75% of the mean depth). Formation energies were checked only for 8 interstitial 3d metals in Si, and were 0.43 eV (16%) from measured ones on average, and mostly too low.", "formation_energies": "They are VASP's, all lowered by 0.01 eV, which is our DFT code's difference from it on single points at a charge of +1, each with its own elements. That is because VASP's PAW files here are lighter."}, "values": {"host_band_gap_in_HSE06_eV": 2.64, "stable_charges": [1, -1], "transition_levels": [{"charges": "+1/-1", "above_valence_band_eV": 2.15, "below_conduction_band_eV": 0.48}], "formation_energy_with_fermi_level_at_valence_band_top_eV": {"+1": 0.51, "-1": 4.82, "-2": 8.32}, "formation_energy_with_fermi_level_in_mid_gap_eV": 1.83, "growth_for_these_energies": {"favours_the_defect": "most", "chemical_potentials_from_elements_at_0_K_eV": {"H": -0.71, "Se": -1.7}, "in_equilibrium_with": ["the phases into which the crystal would decompose, in its place", "H₂ gas at 1000 K and 1 bar", "elemental Zn", "solid ZnSe from the Materials Project"]}}, "bader_charges": {"method": "Bader's partition of r²SCAN's density in our DFT code, on VASP's structures and spins, in units of e. They are usually much smaller than formal charges.", "by_the_cell's_charge": {"+1": {"guest": -0.61, "atom_that_it_replaces": -1.04, "nearest_neighbours": [{"element": "Mg", "count": 1, "mean_charge": 1.65, "in_the_perfect_crystal": 1.64}, {"element": "Zn", "count": 1, "mean_charge": 0.86, "in_the_perfect_crystal": 0.84}]}, "−1": {"guest": -0.61, "atom_that_it_replaces": -1.04, "nearest_neighbours": [{"element": "Mg", "count": 1, "mean_charge": 1.65, "in_the_perfect_crystal": 1.64}, {"element": "Zn", "count": 1, "mean_charge": 0.83, "in_the_perfect_crystal": 0.84}]}}}, "second_code": {"method": "Our DFT code repeated the stable states in r²SCAN as single points on VASP's structures and spins, with its own PAW files and its own energies of the elements. It then searched each for a lower electronic state, with the spin free and the atoms held. The structures, the band edges, any change in a larger supercell and any hydrogen-like estimate are taken from the first calculation, so those aren't checked.", "levels_above_valence_band": {"(+1/−1)": {"VASP_eV": 2.15, "dft_eV": 2.16, "difference_as_percent_of_the_gap": 0.2}}, "formation_energy_from_the_elements_in_mid_gap": {"VASP_eV": 2.83, "dft_eV": 2.82, "difference_as_percent": -0.5}, "search_by_charge": {"+1": "It found no state more than 0.05 eV lower.", "−1": "It found no state more than 0.05 eV lower."}}, "g0w0": {"method": "Our DFT code ran G₀W₀ from r²SCAN, without spin–orbit coupling, on the host's own cell, with a k-mesh of 3×3×3, and on the defect's closed shells, with the supercell's 48 sites and one k-point. A closed shell's quasiparticle gives the level with the atoms held, and our own code corrects that for the cell's size, taking its charge as a point. VASP's energy of the relaxation that follows is added where an electron leaves, and subtracted where one arrives. A level that takes several electrons at once is the mean of its steps. These levels weren't converged in the cell's size or checked against measurements, and a d or f level can depend strongly on the functional from which G₀W₀ starts.", "host's_gap_eV": 3.07, "levels": {"(+1/−1)": {"r²SCAN's_level_as_percent_of_HSE06's_gap": 82, "G₀W₀'s_level_above_its_valence_band_eV": 2.48, "as_percent_of_its_gap": 81, "steps": [{"from_charge": 1, "to_charge": 0, "G₀W₀'s_level_with_the_atoms_held_eV": 3.75, "r²SCAN's_relaxation_energy_eV": 0.82, "change_in_a_larger_supercell_eV": 0.05}, {"from_charge": -1, "to_charge": 0, "G₀W₀'s_level_with_the_atoms_held_eV": 1.07, "r²SCAN's_relaxation_energy_eV": 0.92, "change_in_a_larger_supercell_eV": -0.01}]}}}}, "HSE06": {"method": {"name": "HSE06 supercell at one k-point, with the atoms relaxed from where r²SCAN left them after a search in PBEsol, and corrected for its size, with r²SCAN's changes of energy in a larger supercell of 96 atoms", "program": "Our DFT code, after the semilocal runs in VASP 6.6.1, with our own scripts for the search, the relaxations and the size correction", "known_error": "As it's run here, 19 levels of single donors were 0.10 eV from measured ones on average, or 32% of their mean depth. It gave no value for 1 more, which may be the harder ones. The tests of the method as it's run here weren't blind: the calculation, and our rules for which values count, were refined after results on those cases had been seen, though nothing was fitted to them. With an earlier build of VASP, no larger supercell and the atoms held, a blind test missed our pass mark on 20 donors, whose depths were 0.13 eV from measured ones on average (59% of the mean depth)."}, "values": {"host_band_gap_eV": 2.64, "stable_charges": [1, -1], "transition_levels": [{"charges": "+1/-1", "above_valence_band_eV": 2.23, "below_conduction_band_eV": 0.4}]}}, "DD-RSH-CAM": {"method": {"name": "DD-RSH-CAM supercell at one k-point, with the atoms relaxed from where r²SCAN left them after a search in PBEsol, and corrected for its size, with r²SCAN's changes of energy in a larger supercell of 96 atoms", "program": "Our DFT code, after the semilocal runs in VASP 6.6.1, with our own scripts for the search, the relaxations and the size correction", "known_error": "As it's run here, 20 levels of single donors were 0.15 eV from measured ones on average, or 50% of their mean depth, and mostly too deep. The tests of the method as it's run here weren't blind: the calculation, and our rules for which values count, were refined after results on those cases had been seen, though nothing was fitted to them. With an earlier build of VASP, no larger supercell and the atoms held, a blind test missed our pass mark on 17 donors, whose depths were 0.19 eV from measured ones on average (79% of the mean depth)."}, "values": {"host_band_gap_eV": 3.37, "stable_charges": [1, -1], "transition_levels": [{"charges": "+1/-1", "above_valence_band_eV": 2.63, "below_conduction_band_eV": 0.74}]}}}, "agreement": "The functionals r²SCAN, HSE06 and DD-RSH-CAM agree that this defect can turn positive (a donor level) or negative (an acceptor level), and that it is stable at a charge of +1 and −1. A level counts here however deep it is, and needn't dope the crystal. The one level that can be compared is (+1/−1): r²SCAN, HSE06 and DD-RSH-CAM put it 81%, 84% and 78% of the way up their gaps, and differ by 6% of the gap. These results aren't independent: the hybrids start from r²SCAN's structures and spins, or from each other's, and try no other charge, and r²SCAN takes HSE06's band edges.", "formation_energy_from_the_elements_in_mid_gap": {"about": "The guest comes from its element at 0 K, and any atom that it replaces returns to its own, so no compound limits their chemical potentials. The Fermi level is in the middle of HSE06's gap, and each method has its own lowest charge there. The elements have r²SCAN's structures and magnetic orders in each method, but for weak moments and moves worth under 0.05 eV, and any change that r²SCAN found in a larger supercell is added in each. Unless it's noted otherwise, the r²SCAN and rev-vdW-DF2 values are VASP's, shifted by our DFT code's difference from it on single points in r²SCAN. The HSE06 value comes from the same code and supercells as its levels, with no dispersion forces. The rev-vdW-DF2 value comes from single points in VASP on r²SCAN's structures and spins, at each charge within 0.5 eV of the lowest in r²SCAN. HSE06's and rev-vdW-DF2's formation energies haven't been checked against measurements.", "r²SCAN": {"program": "VASP, shifted towards our DFT code", "charge": 1, "energy_eV": 2.82}, "HSE06": {"program": "our DFT code", "charge": 1, "energy_eV": 2.71, "by_charge_with_fermi_level_at_valence_band_top_eV": {"+1": 1.39, "−1": 5.86}}, "rev-vdW-DF2": {"program": "VASP, shifted towards our DFT code", "charge": 1, "energy_eV": 2.57}, "agreement": {"on_the_sign": "they agree", "spread_eV": 0.25, "spread_as_percent_of_the_mean_size": 9}}, "explaining_quantities": {"about": "These are for the first supercell, and the charges that came out stable, except those whose energy is only an estimate. Each functional relaxes from the last one's structure, and stops once it's predicted to gain under 8 meV more (16 in r²SCAN, after its first step), so distances may be a few hundredths of an Å off its own minimum, or still the last one's. One k-point can split bonds that should be equal, by as much as 6% for a soft centre in a narrow gap, and so a splitting of that size doesn't show a real distortion. A guest's move off its site may be false too. Orbitals are Kohn–Sham ones at the supercell's one k-point, which misses the band edges, and count from that functional's own valence-band top with no correction for the cell's charge, so they aren't transition levels. The nearest atoms needn't all be bonded.", "host_band_edges_on_r²SCAN's_structure_with_the_mean_potentials_aligned": {"r²SCAN": {"valence_band_top_eV": 0.0, "conduction_band_bottom_eV": 2.12}, "HSE06": {"valence_band_top_eV": -0.35, "conduction_band_bottom_eV": 2.29}}, "host_static_permittivity_in_r²SCAN_principal_values": [8.8, 8.8, 8.8], "r²SCAN": {"moments_and_shares": "within VASP's atomic spheres", "nearest_atoms_of_the_replaced_atom_Å": {"Zn": [2.46, 2.46, 2.47], "Mg": [2.54]}, "by_charge": {"+1": {"no_atom_moved_in_this_functional": true, "nearest_atoms_Å": {"Zn": [1.69], "Mg": [1.97], "Se": [3.43, 3.44]}, "guest_off_its_site_Å": 0.86, "largest_move_of_a_host_atom_Å": 0.63, "the_cell's_moment_μB": 0, "highest_filled_orbital": {"eV": -0.44, "percent_on_the_guest": 0}, "lowest_empty_orbital": {"eV": 3.04, "percent_on_the_guest": 0}}, "-1": {"nearest_atoms_Å": {"Zn": [1.61, 3.05, 3.07], "Mg": [1.89]}, "guest_off_its_site_Å": 1.29, "largest_move_of_a_host_atom_Å": 0.82, "the_cell's_moment_μB": 0, "highest_filled_orbital": {"eV": 0.57, "percent_on_the_guest": 4}, "lowest_empty_orbital": {"eV": 3.02, "percent_on_the_guest": 0}}}}, "HSE06": {"moments_and_shares": "Hirshfeld's and Voronoi's, in our DFT code", "nearest_atoms_of_the_replaced_atom_Å": {"Zn": [2.46, 2.46, 2.47], "Mg": [2.54]}, "by_charge": {"+1": {"nearest_atoms_Å": {"Zn": [1.72], "Mg": [1.95], "Se": [3.47, 3.47]}, "guest_off_its_site_Å": 0.84, "largest_move_of_a_host_atom_Å": 0.59, "the_cell's_moment_μB": 0, "highest_filled_orbital": {"eV": -0.46, "percent_on_the_guest": 0}, "lowest_empty_orbital": {"eV": 3.61, "percent_on_the_guest": 10}}, "-1": {"nearest_atoms_Å": {"Zn": [1.63, 3.06, 3.06], "Mg": [1.88]}, "guest_off_its_site_Å": 1.3, "largest_move_of_a_host_atom_Å": 0.81, "the_cell's_moment_μB": 0, "highest_filled_orbital": {"eV": 0.76, "percent_on_the_guest": 7}, "lowest_empty_orbital": {"eV": 3.6, "percent_on_the_guest": 4}}}}, "DD-RSH-CAM": {"moments_and_shares": "Hirshfeld's and Voronoi's, in our DFT code", "nearest_atoms_of_the_replaced_atom_Å": {"Zn": [2.47, 2.47, 2.47], "Mg": [2.53]}, "by_charge": {"+1": {"nearest_atoms_Å": {"Zn": [1.77], "Mg": [1.91], "Se": [3.5, 3.5]}, "guest_off_its_site_Å": 0.8, "largest_move_of_a_host_atom_Å": 0.58, "the_cell's_moment_μB": 0, "highest_filled_orbital": {"eV": -0.45, "percent_on_the_guest": 0}, "lowest_empty_orbital": {"eV": 4.24, "percent_on_the_guest": 11}}, "-1": {"nearest_atoms_Å": {"Zn": [1.65, 3.06, 3.06], "Mg": [1.86]}, "guest_off_its_site_Å": 1.31, "largest_move_of_a_host_atom_Å": 0.77, "the_cell's_moment_μB": 0, "highest_filled_orbital": {"eV": 1.05, "percent_on_the_guest": 8}, "lowest_empty_orbital": {"eV": 4.29, "percent_on_the_guest": 4}}}}}, "structure": {"host": {"relaxed_in": "r²SCAN", "relaxed_by": "our DFT code", "cell": {"a": 5.738}, "sites": [["Mg", "1a", 0, 0, 0], ["Zn", "3c", 0, 0.5, 0.5], ["Se", "4e", 0.2562, 0.2562, 0.2562]], "starting_structure": "an ordered model of a disordered alloy, made by putting other elements into a structure from the Materials Project or the Crystallography Open Database and relaxing it with the learned potential PET-OMat"}, "defect_in_r²SCAN": {"supercell_vectors_Å": [[-5.738, -5.738, 5.738], [-5.738, 5.738, 5.738], [-5.738, 0.0, -11.475]], "the_16_nearest_atoms_from_the_guest_by_charge_Å": {"+1": [["Zn", -0.7, 1.08, 1.09], ["Mg", -0.63, -1.31, -1.33], ["Se", -2.14, 2.68, -0.1], ["Se", -2.13, -0.12, 2.69], ["Zn", 2.59, 1.63, -1.96], ["Se", -2.09, -3.0, -0.09], ["Zn", 2.62, -1.97, 1.64], ["Se", -2.1, -0.11, -3.01], ["Se", 0.79, 2.54, 2.54], ["Zn", -3.54, -1.56, 1.28], ["Zn", -3.53, 1.31, -1.59], ["Se", 0.77, 2.7, -3.06], ["Se", 0.77, -2.9, -2.9], ["Se", 0.81, -3.08, 2.73], ["Mg", -0.62, -1.52, 4.18], ["Mg", -0.67, 4.17, -1.54]], "-1": [["Zn", -0.48, 1.09, 1.07], ["Mg", -0.07, -1.31, -1.35], ["Zn", 2.75, -1.21, 0.55], ["Zn", 2.76, 0.57, -1.21], ["Se", -1.81, -0.21, 2.65], ["Se", -1.82, 2.69, -0.22], ["Se", -1.67, -3.04, -0.21], ["Se", -1.65, -0.17, -3.09], ["Se", 1.23, 2.46, 2.38], ["Zn", -3.12, 1.21, -1.69], ["Zn", -3.17, -1.78, 1.31], ["Se", 1.36, -2.91, 2.35], ["Se", 1.28, 2.43, -2.97], ["Mg", -0.19, -1.69, 3.96], ["Mg", -0.22, 4.04, -1.7], ["Se", 1.18, -2.97, -3.02]]}}}, "notes": {"on all the methods": ["Charges from +1 to −3 were calculated, in a supercell of 48 atoms whose images lie 9.9 Å apart. There, at one mean-value k-point, away from Γ, VASP relaxed 58 defect structures with PBEsol, and then, with r²SCAN, the best at each charge that the defect held. A relaxation stops, often at its first step in the second functional, once it is predicted to gain under 4 meV more in the first or 8 meV in the second (16 after its first step), and that gain is counted. One that runs out of steps may have up to 50 meV left. The size correction (after Kumagai and Oba) uses a static permittivity of 8.8. Of the structures in PBEsol, 28 began from random distortions, at charges of +1, 0 and −1. Where PBEsol left other forms near the best there, the lowest few were relaxed in r²SCAN too. Last, ten in PBEsol began from the best structure of a nearby charge. That stage found no clearly lower state that is counted.", "Only the nearest neighbours are listed, so longer bonds may be left out.", "Every value leaves out spin–orbit coupling, which in r²SCAN narrows the host's gap by 0.12 eV (6%).", "The host was relaxed with its symmetry kept. On a coarser k-mesh that both codes took, VASP's gap with the supercell's PAW files differs from our DFT code's in HSE06 by −0.017 eV (−0.7%), and in DD-RSH-CAM by −0.040 eV (−1.2%).", "DD-RSH-CAM's share of exact exchange comes from the electronic permittivity in r²SCAN, and wasn't made self-consistent. Fitted to the screening in the random-phase approximation on r²SCAN's bands, its inverse range is 1.21 Å⁻¹.", "The search can still miss a lower structure. In 91 settled defects of a random sample, twelve further random starting structures at each charge that they held lowered the least energy at some Fermi level by over 0.1 eV in 11, in r²SCAN's first supercell. The median of those falls was 0.4 eV (17% of the gap), and the largest 1.9 eV. Counting unstable charges too, 27 of 424 states fell by over 0.1 eV. This record's values include no such further random structures.", "To scale any error here, 0.1 eV is 3.8% of this crystal's gap in HSE06. The tests and other runs of ours that the methods' notes cite mostly used earlier builds of the programs."], "on r²SCAN": ["Aligned by the mean electrostatic potential, HSE06's valence-band top lies 0.35 eV below r²SCAN's, and its conduction-band bottom 0.17 eV above r²SCAN's, whose gap is 2.12 eV with the supercell's settings. Unless it is said below, a deep level stays put while those edges move, so its depth changes by that edge's shift.", "With r²SCAN, VASP also relaxed the states that are stable or nearly so in a larger supercell, of 96 atoms whose images lie 14.1 Å apart, and corrected them likewise. That changed their energies by −0.03 eV at +1, +0.02 eV at 0, +0.02 eV at 0 with the electron trapped and +0.02 eV at −1. The results include those changes, while the structures and the relaxation that follows a capture are the first cell's. Any other charge takes the change of the nearest one that was repeated without a trapped carrier. Counting from the valence-band top, the first cell alone gave (+1/−1) at 2.13 eV.", "The level (+1/−1) takes more than one electron at once (negative U), and there the charge 0 lies 0.26 eV higher with its electron self-trapped (and its self-interaction taken out).", "At a charge of +1, it has 1 Zn at 1.69 Å and 1 Mg at 1.97 Å, where Se had 3 Zn at 2.46 Å and 1 Mg at 2.55 Å (of which 2 Zn are now 3.64 to 3.66 Å away), and lies 0.9 Å off the site. At a charge of −1, it has 1 Zn at 1.61 Å and 1 Mg at 1.89 Å, where Se had 3 Zn at 2.46 Å and 1 Mg at 2.55 Å (of which 2 Zn are now 3.06 Å away), and lies 1.3 Å off the site, and 2 Zn atoms have moved 0.8 Å towards the defect's site.", "These energies put the crystal 14 meV per atom above its competing phases of other formulas, which is within the functional's error, so it is taken as level with them, which narrows the chemical potentials' range or fixes them.", "The following capture's numbers are only for information, and aren't settled, since one of its two states is never stable. At a charge of 0 the defect can capture a hole from the valence-band top, which frees 2.41 eV. The atoms then move, by 8.1 amu^½ Å in mass-weighted distance, and give 1.19 eV to phonons, so the emission peaks at 1.22 eV. Of that relaxation, 0.12 eV is the correction for the cell's size, mostly for the ions' polarisation beyond it. The motion and its forces are only those within the cell. By the forces that set off that motion, the phonons' mean energy is 42 meV, and so the Huang–Rhys factor is 28. That makes the band 0.53 eV wide at half its height in the cold, and 0.65 eV at 300 K. The two states' parabolas cross 0.31 eV up, which is the classical barrier to capture without light. Any error in HSE06's gap passes into these energies. This capture is at the level (+1/0), 2.41 eV above the valence-band top and 0.22 eV below the conduction-band bottom. That isn't among the levels above, since the state at a charge of 0 misses being stable by 0.26 eV where it comes nearest. In that state the electron traps itself. 37% of its orbital is on one Zn, with 20% in all on two Se and 6% on another Zn nearby. The first Zn's 3 bonds to Se, of 2.38 Å, lengthen by between 0.10 and 0.22 Å. The Zn moves 0.86 Å relative to those neighbours.", "With the Fermi level at the valence-band top, the formation energy is 2.92 eV at a charge of 0 and 11.84 eV at −3. By these runs those charges are never stable, and in a larger cell the defect may not keep −3.", "H₂ is taken as no richer than at 1000 K and 1 bar, and all else is at 0 K.", "HSE06 often makes so wide a gap too narrow, by a few tenths of an eV or, in the widest, by over 2 eV, so levels may lie further from one edge or both than is given, and one just inside the true gap may be missed. The edges' error also passes into the formation energies of charged states, and of those with a shallow or localised carrier.", "The chemical potentials rest on energies at 0 K in r²SCAN, by our DFT code, of the elements, the host and any competing phases, each relaxed within its symmetry and searched for lower magnetic states in small cells. Those phases were picked from lists of known and predicted crystals by earlier calculations and learned potentials' estimates, so one may have been missed. Unmeasured cells that seem to be only the host with a little of the guest weren't counted."], "on HSE06": ["Our DFT code then relaxed the perfect cell and six of the defect's structures in HSE06, on the same lattice. The perfect cell's atoms hardly moved. The valence-band top and the gap of 2.64 eV are HSE06's by our DFT code for the crystal's own cell, whose atoms were relaxed likewise, but on a k-mesh and with its symmetry kept. That hardly changed the gap.", "At each structure's end our DFT code searched for a lower electronic state, with the net spin free. The atoms were held in that search, so it can miss a state that is lower only once they have moved. For the states that count it found none more than 0.03 eV lower.", "With r²SCAN, VASP also relaxed the states that are stable or nearly so in a larger supercell, of 96 atoms whose images lie 14.1 Å apart, and corrected them likewise. That changed their energies by −0.03 eV at +1, +0.02 eV at 0 and +0.02 eV at −1. HSE06 wasn't run in that cell, and its energies at those charges are given the same changes. Any other charge takes the change of the nearest one that was repeated without a trapped carrier. Where its own electron is spread and not trapped, that state takes the change of the one without it.", "As the Fermi level rises through the gap, the defect's charge goes from +1 to −1. (+1/−1) lies 2.23 eV above the valence-band top and 0.40 eV below the conduction-band bottom. It takes more than one electron at once (negative U), and there the charge 0 lies 0.38 eV higher by a hydrogen-like estimate.", "Counting from the valence-band top, the study from r²SCAN's energies, in the same gap, has (+1/−1) at 2.15 eV.", "At a charge of +1, it has 1 Zn at 1.72 Å and 1 Mg at 1.95 Å, where Se had 3 Zn at 2.46 Å and 1 Mg at 2.55 Å (of which 2 Zn are now 3.60 Å away), and lies 0.8 Å off the site. At a charge of −1, it has 1 Zn at 1.63 Å and 1 Mg at 1.88 Å, where Se had 3 Zn at 2.46 Å and 1 Mg at 2.55 Å (of which 2 Zn are now 3.06 Å away), and lies 1.3 Å off the site, and 2 Zn atoms have moved 0.8 Å towards the defect's site.", "The defect's own relaxation in HSE06 gained 0.01 eV at +1, 0.01 eV at 0, 0.01 eV at −1, 0.02 eV at −2 and 0.30 eV at −3.", "HSE06 often makes so wide a gap too narrow, by a few tenths of an eV or, in the widest, by over 2 eV, so levels may lie further from one edge or both than is given, and one just inside the true gap may be missed."], "on DD-RSH-CAM": ["Our DFT code then relaxed the perfect cell and six of the defect's structures in DD-RSH-CAM, on the same lattice. The perfect cell's atoms moved by up to 0.02 Å, which gained 0.03 eV, and the defect's structures were given the same moves beforehand. The valence-band top and the gap of 3.37 eV are DD-RSH-CAM's by our DFT code for the crystal's own cell, whose atoms were relaxed likewise, but on a k-mesh and with its symmetry kept. That widened the gap by 0.01 eV. DD-RSH-CAM's share of exact exchange falls from 100% at short range to 17% at long range, which is the inverse of the crystal's electronic permittivity, and is half way between at 0.4 Å.", "At each structure's end our DFT code searched for a lower electronic state, with the net spin free. The atoms were held in that search, so it can miss a state that is lower only once they have moved. For the states that count it found none more than 0.03 eV lower.", "With r²SCAN, VASP also relaxed the states that are stable or nearly so in a larger supercell, of 96 atoms whose images lie 14.1 Å apart, and corrected them likewise. That changed their energies by −0.03 eV at +1, +0.02 eV at 0 and +0.02 eV at −1. DD-RSH-CAM wasn't run in that cell, and its energies at those charges are given the same changes. Any other charge takes the change of the nearest one that was repeated without a trapped carrier. Where its own electron is spread and not trapped, that state takes the change of the one without it.", "As the Fermi level rises through the gap, the defect's charge goes from +1 to −1. (+1/−1) lies 2.63 eV above the valence-band top and 0.74 eV below the conduction-band bottom. It takes more than one electron at once (negative U), and there the charge 0 lies 0.41 eV higher.", "Counting from the valence-band top, the study from r²SCAN's energies, in HSE06's gap of 2.6 eV, has (+1/−1) at 2.15 eV. That puts (+1/−1) 0.48 eV below HSE06's conduction-band bottom.", "At a charge of +1, it has 1 Zn at 1.77 Å and 1 Mg at 1.91 Å, where Se had 3 Zn at 2.47 Å and 1 Mg at 2.53 Å (of which 2 Zn are now 3.56 Å away), and lies 0.8 Å off the site. At a charge of −1, it has 1 Zn at 1.65 Å and 1 Mg at 1.86 Å, where Se had 3 Zn at 2.47 Å and 1 Mg at 2.53 Å (of which 2 Zn are now 3.06 Å away), and lies 1.3 Å off the site, and 2 Zn atoms have moved 0.7 to 0.8 Å towards the defect's site.", "The defect's own relaxation in DD-RSH-CAM gained 0.02 eV at +1, 0.02 eV at 0, 0.03 eV at −1, 0.03 eV at −2 and 0.34 eV at −3.", "The following capture's numbers are only for information, and aren't settled, since one of its two states isn't counted as stable. At a charge of −1 the defect can capture a hole from the valence-band top, which frees 2.22 eV. The atoms then move, by 12.2 amu^½ Å in mass-weighted distance, and give 0.87 eV to phonons, so the emission peaks at 1.35 eV. Of that relaxation, 0.10 eV is the correction for the cell's size, mostly for the ions' polarisation beyond it. The motion and its forces are only those within the cell. By the forces that set off that motion, the phonons' mean energy is 39 meV, and so the Huang–Rhys factor is 22. That makes the band 0.44 eV wide at half its height in the cold, and 0.54 eV at 300 K. The two states' parabolas cross 0.53 eV up, which is the classical barrier to capture without light. Any error in DD-RSH-CAM's gap passes into these energies. This capture is at the level (0/−1), 2.22 eV above the valence-band top and 1.16 eV below the conduction-band bottom. That isn't among the levels above, since the state at a charge of 0 misses being stable by 0.41 eV where it comes nearest. In that state, with one unpaired electron and 38% of the atoms' spin on one Zn, it has 1 Zn at 1.68 Å and 1 Mg at 1.93 Å, where Se had 3 Zn at 2.47 Å and 1 Mg at 2.53 Å (of which 2 Zn are now 2.98 to 3.44 Å away), and lies 0.9 Å off the site."]}, "run_times": ["HSE06 single point, with a search for lower states, in our DFT code (48 atoms): 296 s on 8 vCPUs (AMD EPYC).", "HSE06 relaxation, with a search for lower states, in our DFT code, 8 runs (48 atoms): 310 to 1,754 s each on 8 vCPUs (AMD EPYC, Intel Xeon).", "HSE06 band edges of the host in our DFT code, 2 runs (8 atoms): 24 to 25 s each on 16 vCPUs (AMD EPYC).", "HSE06 relaxation of the host's own cell in our DFT code (8 atoms): 14 s on 8 vCPUs (AMD EPYC).", "DD-RSH-CAM single point, with a search for lower states, in our DFT code, 2 runs (48 atoms): 373 to 1,281 s each on 8 vCPUs (AMD EPYC, Intel Xeon).", "DD-RSH-CAM relaxation, with a search for lower states, in our DFT code, 7 runs (48 atoms): 407 to 3,654 s each on 8 vCPUs (AMD EPYC, Intel Xeon).", "DD-RSH-CAM band edges of the host in our DFT code, 2 runs (8 atoms): 29 to 46 s each on 16 vCPUs (AMD EPYC).", "DD-RSH-CAM relaxation of the host's own cell in our DFT code (8 atoms): 32 s on 8 vCPUs (Intel Xeon).", "HSE06 single point of a reference in our DFT code, 2 runs (2 to 3 atoms): 5 to 26 s each on 8 vCPUs (AMD EPYC).", "r²SCAN single point, with a search for lower states, in our DFT code, 3 runs (48 atoms): 119 to 132 s each on 8 vCPUs (Intel Xeon).", "r²SCAN single point of a reference in our DFT code, 2 runs (2 to 3 atoms): 4 s each on 8 vCPUs (AMD EPYC).", "G₀W₀ of the host in our DFT code (8 atoms): 22 s on 16 vCPUs (Intel Xeon).", "G₀W₀ of a doped supercell in our DFT code, 2 runs (48 atoms): 56 to 191 s each on 16 vCPUs (AMD EPYC)."]}